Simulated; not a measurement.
{"material": "amorphous Si₉₂B₈ oxynitride with 61% N", "family": "silicate glasses and oxynitrides", "design": {"base": "Si", "second": "B", "second_percent": 8, "third": null, "third_percent": 0, "fourth": null, "fourth_percent": 0, "nitrogen": 61}, "nominal_atomic_percent": {"B": 3.2, "N": 36.62, "O": 23.41, "Si": 36.77}, "method": "One cell of this glass, which learned potentials quenched from the melt and DFT then relaxed. One cell's values scatter about the glass's. Springs kept the hot anions from pairing. So fast a quench leaves more disorder than a real glass has, and the composition may really crystallise or unmix. VASP then calculated the cells in r²SCAN+rVV10 at one k-point, without spin. A cell counts as relaxed if no force is over 0.15 eV/Å. A learned potential proposes how the ions follow a strain or a field, and directions in which it slides are pinned. That can leave one cell's modulus a fifth too high. The moduli are Voigt's averages, an upper bound. Neighbours are counted within 1.32 times the cation's usual distance to its three nearest anions, and their means are over the cations. The mean bond length averages each kind of bond's median. The formation energy is from the elements' crystals and molecules, whose runs had their own cutoff and k-meshes, with no correction. The electrons' responses are plain r²SCAN's. The spectrum is of independent electrons on a finer mesh, with the empty bands raised by HSE06's shift. Tauc's line is fitted where α is 30,000 to 200,000 per cm, and no gap is given where it ends well below the cells' lowest transitions. The index is at 633 nm, from ε∞ in a finite field, with that spectrum's dispersion.", "check_against_measurements": {"summary": "Against measurements on dense films and bulk glasses of oxides and oxynitrides, this method's mean error, and its root-mean-square error in a change, were: density 1% low and 5% (45 cases); Young's modulus 18% low and 21% (29 cases); index 1% high and 3% (34 cases); dielectric constant κ 3% low and 37% (76 cases); Tauc gap 13% low and 23% (31 cases, and 1 with no value). Over amorphous materials of all sorts, they were 1% high and 2% for 50 bond lengths, and 1% high and 13% for 53 coordination numbers. No formation energy or thermal conductivity was compared.", "properties": {"density": {"bar": "met", "least_change_taken_as_resolved": "12%"}, "Young's modulus": {"bar": "missed, with an error in a change of 21% (23% among films), against a bar of 11% and 64% for predicting no change", "least_change_taken_as_resolved": "26%"}, "refractive index": {"bar": "missed, with an error in a change of 4.1% among films, against a bar of 3.5% and 19% for predicting no change", "least_change_taken_as_resolved": "7%"}, "dielectric constant κ": {"bar": "missed, with an error in a change of 37% (45% among films), against a bar of 15% and 90% for predicting no change", "least_change_taken_as_resolved": "57%"}, "Tauc gap": {"bar": "missed, with an error in a change of 23%, against a bar of 9% and 39% for predicting no change", "least_change_taken_as_resolved": "26%"}, "mean bond length": {"bar": "missed, with an error in a change of 2.7% among films, against a bar of 2% and 22% for predicting no change", "least_change_taken_as_resolved": "4%"}, "mean coordination number": {"bar": "missed, with an error in a change of 13% (15% among films), against a bar of 10% and 69% for predicting no change", "least_change_taken_as_resolved": "17%"}}}, "atoms_in_the_cell": {"B": 3, "N": 37, "O": 25, "Si": 38}, "density_g_per_cm3": 2.657, "youngs_modulus_gpa": 155.587, "mean_coordination": 3.902, "mean_bond_length_angstrom": 1.686, "formation_energy_ev_per_atom": -1.685, "bulk_modulus_gpa": 101.893, "shear_modulus_gpa": 62.459, "failures": [], "structure_from_the_learned_potential": {"cubic_cell_side_angstrom": 10.822, "positions_angstrom": {"B": [[5.688, 10.529, 8.744], [8.974, 6.768, 7.812], [8.955, 3.224, 9.855]], "N": [[10.275, 1.372, 4.703], [1.981, 3.654, 0.824], [2.11, 9.868, 8.637], [0.795, 9.042, 2.402], [2.697, 5.047, 4.941], [8.651, 6.781, 9.314], [4.265, 2.366, 10.185], [3.763, 1.258, 7.611], [8.3, 10.721, 6.123], [0.126, 0.855, 1.706], [9.752, 5.574, 7.438], [9.568, 3.468, 2.915], [3.798, 5.225, 9.682], [8.42, 3.181, 6.115], [9.324, 6.051, 1.548], [2.86, 6.898, 2.575], [0.611, 5.405, 3.556], [5.392, 5.931, 3.474], [0.091, 5.329, 9.991], [2.566, 10.169, 0.658], [10.613, 9.555, 5.404], [10.189, 2.761, 10.534], [6.38, 0.882, 9.31], [8.265, 8.482, 0.749], [7.481, 1.858, 4.203], [4.023, 4.181, 2.366], [8.99, 5.561, 4.715], [8.821, 7.793, 6.703], [3.616, 9.737, 3.168], [9.326, 7.989, 3.623], [1.577, 7.898, 4.447], [1.551, 2.867, 3.532], [1.98, 3.513, 9.185], [5.337, 3.599, 4.963], [6.495, 1.614, 6.712], [4.664, 10.236, 9.701], [10.806, 9.489, 10.523]], "O": [[8.965, 0.429, 10.633], [5.655, 10.424, 5.009], [1.732, 5.771, 7.677], [5.148, 0.396, 1.235], [6.979, 7.53, 4.903], [3.201, 10.032, 6.006], [1.251, 0.709, 6.718], [4.925, 6.437, 0.918], [5.068, 5.956, 6.146], [3.199, 1.557, 2.179], [8.352, 4.352, 10.354], [8.415, 2.543, 8.826], [6.763, 3.729, 2.54], [1.459, 0.321, 3.986], [6.002, 7.329, 9.713], [0.214, 3.902, 5.814], [7.965, 9.292, 9.331], [10.175, 9.906, 7.976], [3.678, 3.999, 7.234], [3.41, 7.877, 10.024], [5.832, 3.339, 8.353], [4.453, 8.074, 4.926], [0.406, 7.654, 8.555], [8.231, 1.786, 1.556], [5.97, 9.919, 7.556]], "Si": [[9.0, 7.62, 1.989], [9.315, 5.651, 10.554], [0.1, 8.66, 3.99], [0.479, 1.533, 3.313], [4.397, 2.496, 8.371], [0.853, 10.152, 1.081], [3.185, 9.51, 9.946], [4.229, 9.67, 4.818], [9.515, 4.512, 6.039], [4.193, 5.951, 2.253], [4.171, 4.646, 5.769], [2.747, 4.772, 8.377], [0.534, 9.242, 8.878], [0.758, 3.749, 10.395], [0.575, 0.238, 5.348], [2.379, 8.513, 2.988], [9.809, 5.08, 3.123], [9.063, 9.689, 10.511], [0.307, 6.05, 8.407], [3.665, 0.051, 1.869], [6.94, 2.131, 8.299], [8.053, 2.754, 2.839], [9.39, 9.464, 6.61], [2.685, 3.088, 2.276], [4.53, 6.716, 10.21], [5.467, 4.208, 3.345], [1.223, 4.141, 4.572], [8.745, 1.494, 5.341], [6.579, 10.786, 6.304], [3.229, 3.671, 10.456], [8.542, 7.165, 5.038], [5.13, 0.9, 10.504], [1.961, 6.331, 3.958], [7.502, 7.867, 9.968], [9.646, 1.529, 0.789], [6.771, 2.781, 5.496], [5.511, 6.887, 4.865], [2.662, 0.098, 7.295]]}}, "structure_relaxed_by_dft": {"cubic_cell_side_angstrom": 10.804, "positions_angstrom": {"B": [[5.697, 10.492, 8.739], [8.945, 6.757, 7.805], [8.946, 3.225, 9.843]], "N": [[10.262, 1.346, 4.695], [1.975, 3.647, 0.83], [2.112, 9.859, 8.624], [0.779, 9.025, 2.395], [2.691, 5.027, 4.941], [8.625, 6.763, 9.309], [4.267, 2.377, 10.138], [3.781, 1.255, 7.578], [8.281, 10.683, 6.086], [0.12, 0.85, 1.712], [9.736, 5.573, 7.422], [9.546, 3.459, 2.916], [3.795, 5.224, 9.663], [8.399, 3.178, 6.089], [9.311, 6.055, 1.553], [2.849, 6.87, 2.559], [0.604, 5.386, 3.56], [5.372, 5.916, 3.48], [0.085, 5.322, 9.979], [2.562, 10.151, 0.655], [10.617, 9.532, 5.42], [10.178, 2.762, 10.523], [6.379, 0.88, 9.293], [8.25, 8.485, 0.738], [7.464, 1.843, 4.184], [4.021, 4.168, 2.352], [8.978, 5.559, 4.71], [8.806, 7.783, 6.699], [3.611, 9.714, 3.152], [9.308, 7.994, 3.63], [1.577, 7.881, 4.428], [1.551, 2.856, 3.538], [1.975, 3.522, 9.174], [5.321, 3.584, 4.955], [6.502, 1.593, 6.696], [4.669, 10.211, 9.7], [10.791, 9.479, 10.505]], "O": [[8.957, 0.444, 10.591], [5.63, 10.4, 4.999], [1.723, 5.77, 7.65], [5.144, 0.419, 1.233], [6.962, 7.514, 4.902], [3.166, 10.004, 5.99], [1.251, 0.736, 6.721], [4.944, 6.424, 0.914], [5.07, 5.934, 6.151], [3.176, 1.548, 2.175], [8.333, 4.339, 10.361], [8.417, 2.55, 8.801], [6.758, 3.736, 2.532], [1.473, 0.312, 3.99], [5.982, 7.348, 9.687], [0.203, 3.886, 5.816], [7.962, 9.279, 9.291], [10.152, 9.906, 7.97], [3.679, 3.982, 7.243], [3.391, 7.856, 10.021], [5.846, 3.337, 8.308], [4.428, 8.049, 4.923], [0.397, 7.653, 8.548], [8.211, 1.78, 1.542], [5.969, 9.88, 7.545]], "Si": [[8.985, 7.629, 1.991], [9.292, 5.646, 10.556], [0.1, 8.651, 3.992], [0.486, 1.519, 3.314], [4.395, 2.517, 8.324], [0.849, 10.136, 1.08], [3.185, 9.491, 9.93], [4.202, 9.646, 4.808], [9.489, 4.506, 6.04], [4.191, 5.94, 2.241], [4.165, 4.63, 5.764], [2.732, 4.783, 8.371], [0.535, 9.239, 8.865], [0.756, 3.751, 10.385], [0.589, 0.233, 5.357], [2.371, 8.491, 2.962], [9.782, 5.074, 3.122], [9.049, 9.688, 10.477], [0.298, 6.049, 8.398], [3.662, 0.05, 1.859], [6.95, 2.119, 8.277], [8.034, 2.741, 2.828], [9.372, 9.45, 6.605], [2.677, 3.082, 2.278], [4.528, 6.708, 10.191], [5.458, 4.197, 3.338], [1.212, 4.123, 4.578], [8.733, 1.478, 5.323], [6.563, 10.751, 6.29], [3.228, 3.67, 10.447], [8.53, 7.163, 5.036], [5.124, 0.908, 10.474], [1.954, 6.314, 3.953], [7.491, 7.862, 9.95], [9.632, 1.531, 0.786], [6.757, 2.764, 5.483], [5.496, 6.874, 4.866], [2.665, 0.109, 7.286]]}}, "run_times": ["melt and quench on the learned potential PET-MAD-S 1.6 (with VASP's single points, to correct its pressure), 6 runs (100 to 103 atoms): 5,249 to 10,079 s each on 4 vCPUs (AMD EPYC).", "r²SCAN+rVV10 relaxation in VASP, 6 runs (100 to 103 atoms): 181 to 425 s each on 16 vCPUs (AMD EPYC, Intel Xeon).", "r²SCAN response to a field in VASP, 4 runs (100 atoms): 441 to 1,616 s each on 16 vCPUs (AMD EPYC, Intel Xeon).", "r²SCAN+rVV10 force constants in VASP, 4 runs (100 atoms): 411 to 1,844 s each on 16 vCPUs (AMD EPYC, Intel Xeon).", "r²SCAN+rVV10 elastic constants in VASP, 6 runs (100 to 103 atoms): 544 to 1,264 s each on 16 vCPUs (AMD EPYC, Intel Xeon).", "HSE06 levels in VASP, 4 runs (100 atoms): 94 to 115 s each on 16 vCPUs (AMD EPYC, Intel Xeon).", "r²SCAN optical spectrum in VASP, 4 runs (100 atoms): 463 to 654 s each on 16 vCPUs (AMD EPYC, Intel Xeon)."]}